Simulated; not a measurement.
{"film": "amorphous In–Ga–Zn oxide (In:Ga:Zn = 1:3:2)", "defect": "an oxygen vacancy", "method": "Plane-wave PAW DFT in VASP 6.6.1, with the potentials In_d, Ga_d_GW, Zn, O and H, at 450 eV, in a periodic amorphous cell of about 72 metal atoms, made self-consistent at the one k-point (¼, ¼, ¼). Each run begins with a rough one in PBEsol, which in a charged cell gives a BRMIX warning, as it starts from neutral atoms. Every run is a single point at a structure that r²SCAN relaxed in our DFT code, in a cell that a learned potential had quenched. A defect's structure is a minimum from a search about one site. It needn't be the lowest there, nor its charge the stable one. The cell has one defect for about 100 O, and a uniform background cancels any charge. Its O are matched to the perfect film's by the least movement, which also names any vacant site, and a distance from the defect is from the nearest of that site and its H. r²SCAN and LAK are meta-GGAs, and HSE06 is a screened hybrid. A shift is a core electron's binding energy, as XPS sees it, less its element's mean in the perfect cell. An initial-state shift has no hole, and is that of the depth of r²SCAN's 1s level, for the metals too. A shift with the hole comes from the cost in total energy of taking an electron from one atom's O 1s, In 3d, Ga 2p or Zn 2p shell and out of the cell, while the valence electrons relax, without spin, and the atoms and the other core electrons are held. That cost less the 1s level's depth is set against its mean over eight O, or two atoms of that metal, drawn at random from the perfect cell, and the difference is added to the initial-state shift. A defect's cell is aligned with the perfect one on the levels of the half of the atoms that lie furthest from the defect. The atoms described are any hydroxyl's O, the nearest metal to any H on metal and, where electrons are trapped, the nearby metal or pair of metals whose spheres gain most s electrons in r²SCAN. Beside an H, those must also match the metals that hold the electrons in our DFT code. If that leaves no O or no metal, the most changed one is added, which is that within 4 Å whose 1s level the defect moves most, up or down. In, Ga and Zn count as bonded to O within 2.65, 2.35 and 2.5 Å, and to H within 2.45, 2.2 and 2.25, and H to O within 1.3.", "film's_making": "The film is modelled by 8 cubic, periodic and stoichiometric cells of 168 atoms, with no surface and no hydrogen of their own. A learned potential cooled each from a melt, at 10 K/ps from 1,900 to 700 K, at no pressure. r²SCAN relaxed the cells to zero pressure, though a cube keeps a shear stress of about 1 GPa, and aged them: it put a vacancy (neutral, and +2) or a proton at each O, or a hydride beside each metal atom, relaxed, undid that and relaxed again, and kept any form that was over 0.04 eV lower with no O–O or metal–metal bond. A wider search can still find lower ones. A sputtered or ALD film isn't made so, and its structure may differ.", "known_errors": "An initial-state shift can have the wrong sign beside a defect: in our first 450 or so defects, r²SCAN's hole added 0.4 to 1.0 eV at a hydroxyl, and took 0.3 to 1.0 eV from a metal with trapped electrons, 0.2 ± 0.1 from a hydride's metal and 0.1 ± 0.2 from an O beside a vacancy. Beside a charged defect that was alone, with no free carriers, the shifts would be roughly 0.2 eV higher for each positive charge and lower for each negative one, which can be 100% of them, and that isn't added. The few drawn atoms leave the zero of the shifts with a hole unsure by about 0.04 eV, or 8% of a shift of 0.5 eV. In five defects' cells, a cutoff of 600 eV or four k-points moved r²SCAN's shifts by at most 0.01 eV, or 2% of their mean size. Between gases, such shifts were within about 5% of those of PySCF with all electrons, though each metal had only two or three gases. No larger cell was tried, and no second code has repeated a film.", "lab_check": "Against hydroxyls' measured O 1s shifts in eight crystalline hydroxides and oxyhydroxides, r²SCAN's were 14% (0.16 eV) off on average, mostly too small, which passes our bar of 25%. LAK's and HSE06's were 12% off. In amorphous InGaZnO₄, ZnGa₂O₄ and ZnAl₂O₄, seven separations of O 1s from a metal's line, less the same in that metal's own oxide, were 92% (0.23 eV) off in r²SCAN, which misses that bar, though the sources themselves scatter by 0.1 to 0.3 eV. The shifts of metal–metal bonds in GaSe and InSe had the right sign and were 33% too small, but are too few for a test. No shift at a vacancy or a hydride was checked.", "series": "XPS shifts: oxygen vacancies in amorphous In–Ga–Zn oxide (In:Ga:Zn = 1:3:2)", "cell": {"name": "cell 6, site 122", "atoms_with_no_defect": "In12 Ga36 Zn24 O96", "side_Å": 12.77, "film's_density_g/cm³": 5.48}, "charge": "+2", "metals_about_the_vacant_site_in_the_perfect_film": "Ga2Zn", "atoms_within_4_Å_of_the_defect_or_described_below,_by_their_numbers_in_this_cell,_xyz_in_Å": "the vacant site: 0.00 0.00 0.00; Ga 20: -1.09 -1.53 -0.75; Zn 59: -1.37 1.48 -0.78; Ga 29: 2.16 -0.08 0.27; O 116: -1.00 -0.08 -2.09; O 102: -2.31 -0.19 0.19; O 121: 1.95 0.34 -1.52; O 161: -0.39 0.13 2.58; O 110: 1.96 1.44 1.26; O 99: -0.52 2.63 0.54; O 126: 0.49 -2.08 -1.75; O 118: -0.93 -2.47 0.87; O 133: 1.94 -1.84 0.83; Ga 28: 0.84 -0.54 -2.75; Ga 36: -2.13 -0.15 2.03; In 6: 0.42 2.11 2.44; Ga 43: 0.67 -2.92 1.69; O 141: 0.15 2.67 -2.18; Zn 49: 1.99 2.18 -2.33; Ga 12: 0.42 3.69 -0.63; O 80: -2.44 -2.50 -1.70", "atoms": [{"line": "O 1s of atom 102", "is": "the most changed O within 4 Å", "neighbours_(and_how_many_O_each_metal_has)": "Ga at 1.86 Å (4 O), Ga at 2.04 Å (5 O), Zn at 2.14 Å (5 O), In at 2.41 Å (6 O)", "from_the_defect_Å": 2.33, "in_the_perfect_film": "Ga at 1.84 Å (4 O), Ga at 2.08 Å (5 O), In at 2.18 Å (6 O)", "moved_from_there_Å": 0.27, "initial-state_shift_in_r²SCAN_eV": 0.77, "of_which_the_change_from_the_perfect_film_eV": 0.69, "shift_with_the_hole_eV": {"r²SCAN": 0.5, "LAK": 0.52, "HSE06": 0.51}}, {"line": "Ga 2p of atom 29", "is": "the most changed metal within 4 Å", "neighbours": "O at 1.83, 1.85, 1.86 and 1.87 Å; nearest metal Ga at 2.81 Å", "from_the_defect_Å": 2.18, "in_the_perfect_film": "O at 1.86, 1.91, 1.94, 1.95 and 2.00 Å; nearest metal Ga at 2.92 Å", "moved_from_there_Å": 0.33, "initial-state_shift_in_r²SCAN_eV": 0.37, "of_which_the_change_from_the_perfect_film_eV": 0.86, "shift_with_the_hole_eV": {"r²SCAN": 0.38, "LAK": 0.38, "HSE06": 0.43}}], "other_atoms_within_4_Å": {"columns": "the atom (and its neighbours), its distance from the defect in Å, its initial-state shift in r²SCAN, and the change in that from the perfect film, in eV", "rows": ["Ga 20 (5 O) 2.02 0.71 0.72", "Zn 59 (5 O) 2.17 0.47 0.68", "O 116 (InGa2Zn2, was InGaZn2) 2.32 0.37 0.68", "O 121 (Ga2Zn) 2.49 0.41 0.67", "O 161 (In2Ga) 2.61 0.16 0.34", "O 110 (InGaZn) 2.74 0.11 0.49", "O 99 (InGaZn) 2.74 -0.06 0.40", "O 126 (Ga3) 2.76 0.60 0.43", "O 118 (Ga2Zn) 2.79 0.36 0.38", "O 133 (Ga3) 2.80 0.40 0.59", "Ga 28 (5 O, was 4 O) 2.92 0.46 0.39", "Ga 36 (4 O) 2.95 0.32 0.18", "In 6 (5 O) 3.25 0.15 0.18", "Ga 43 (4 O) 3.44 0.17 0.26", "O 141 (GaZn3) 3.45 -0.16 0.20", "Zn 49 (4 O) 3.76 0.49 0.23", "Ga 12 (4 O) 3.77 0.30 0.20", "O 80 (In2Ga2) 3.88 0.90 0.33"]}, "initial-state_shifts_in_r²SCAN_of_the_cell's_95_O": {"mean_change_from_the_perfect_film_of_the_11_within_4_Å_eV": 0.47, "greatest_eV": {"here": 0.98, "at_the_same_sites_in_the_perfect_film": 0.85}, "number_over_+0.8_eV": {"here": 4, "at_the_same_sites_in_the_perfect_film": 1}}, "rough_addition_to_the_shifts_beside_the_defect_if_it_were_alone,_with_no_background_or_free_carriers,_as_a_point_charge_in_the_film's_calculated_static_permittivity_eV": 0.46, "mean_seconds_for_one_hole_on_16_vCPUs,_with_the_last_two_starting_from_r²SCAN's_orbitals": {"the start in PBEsol": 258, "r²SCAN": 453, "LAK": 386, "HSE06": 2548}, "run_times": ["r²SCAN ground state, with core levels and field gradients, in VASP, 2 runs (167 to 168 atoms): 998 to 1,169 s each on 16 vCPUs (AMD EPYC).", "single points with a core hole in r²SCAN, then LAK, then HSE06, in VASP, 2 runs (167 atoms): 3,581 to 3,711 s each on 16 vCPUs (Intel Xeon).", "LAK ground state, with core levels and field gradients, in VASP (167 atoms): 492 s on 16 vCPUs (AMD EPYC).", "HSE06 ground state, with core levels and field gradients, in VASP (167 atoms): 3,869 s on 16 vCPUs (Intel Xeon)."]}